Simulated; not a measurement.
{"property": "core-level binding energies and their shifts (XPS)", "surface": "amorphous Al₂O₃ with 7.2 OH per nm²", "species": "Ru(chd)(CO)3 (tricarbonyl(1,3-cyclohexadiene)ruthenium), adsorbed whole. Its O is near enough to the surface's Al for a long or partial bond.", "structure_from": "r²SCAN+rVV10 in our DFT code relaxed it, after a search with a learned potential. It's the lowest structure found in which the adsorbate stays whole, and its reactions, which may lead lower, weren't searched for. In that functional it lies at -0.94 eV from the clean slab and the free adsorbate.", "series": ["Core levels after adsorption of compounds of Ru on amorphous Al₂O₃ with 7.2 OH per nm², changing the ligands", "Core levels after adsorption of Ru(chd)(CO)3 on hydroxylated amorphous oxides, changing the oxide"], "slab": "The slab was cut from a glass that the learned potential PET-MAD-S 1.6 quenched from the melt, and that r²SCAN+rVV10 relaxed to zero stress. Its lower part is held, and carries three split water molecules. That potential placed the water, and annealed the slab, and r²SCAN+rVV10 then chose among several forms. Here its cell has 36 Al, 64 O, 22 H, Ru and 9 C in all, on 1.11 nm², which makes 0.90 of the added species per nm². This is one patch of 1.1 nm² of one glass, whose sites differ from each other and from other patches'. The clean face is metastable, as a rearranged form of a slab of 111 atoms lies about 1.0 eV lower in r²SCAN+rVV10.", "definition": "A binding energy is the energy that takes one electron out of that atom's core shell, with the other electrons relaxed and the nuclei held, as in the main line of an X-ray photoelectron spectrum (XPS). It counts from the clean face's vacuum level, with the substrate's own lines held where they are on the clean face, as spectra are aligned in practice. A measured spectrum counts from the sample's Fermi level, and so lies several eV lower, so it's the distances between the lines here, the substrate's included, that compare with one. A shift is this line less the other, so that a positive one is a higher binding energy. Its initial-state part is the change in the depth of the shell's Kohn–Sham level without a hole, and its final-state part is the rest, which is negative where the hole is better screened. Satellites, multiplets and vibrations are left out.", "method": "Plane-wave PAW DFT in VASP 6.6.1, in r²SCAN, HSE06 and PBEsol, all on that one structure, with a cutoff of 450 eV, real-space projectors, Gaussian smearing of 0.05 eV, the Γ point, and the Coulomb kernel cut off across the vacuum. The PAW files are Al_GW, O, H, Ru and C. Each energy is the difference of two self-consistent total energies, with and without the hole (ΔSCF). The hole is spherical and has no spin, and the rest of the core is frozen. The runs have no spin. The electron leaves the slab. Our own classical correction turns the thin slab, with a hole in every cell, into a thick solid with one hole. It treats the hole as a charge in a layered dielectric (after Komsa and Pasquarello, Phys. Rev. Lett. 110, 095505, 2013), whose permittivity is the slab's own answer to a field in r²SCAN. With a hole the bands' fillings are held, with few or no empty bands, so VASP's warnings of too few bands and of their order are expected. The energy is minimised until a step gains under 3 meV, or for at most 16 steps (twice, if those still gain over 30), in PBEsol from the ground state's orbitals, and then in each other functional from the last one's. That aims at the state which grows out of the ground state, though where the hole pulls an empty level down, electrons can drift into it. Charges are Bader's, from critic2, and count the hole's own. They're only a rough guide to a shift, since a hole makes its atom's basin swell, and the border between two atoms of one element moves easily. So a species' gain of Bader electrons overstates what the hole draws from the slab, most of all where its atom is bonded to the surface. A bond here is a distance within about 0.4 Å of the sum of two covalent radii.", "scale": "The calculation gives only differences, so each functional is made to match one measured line of each element, which no shift depends on: Ru 3d5/2 at 280 eV from the Fermi level in ruthenium (as given by the X-Ray Data Booklet), with HSE06 made to match r²SCAN on RuCp2 gas instead; O 1s at 539.9 eV in H2O gas (as given by Ozaki et al., 2016); C 1s at 290.84 eV in CH4 gas (as given by Wang and Chong, 2025); Al 2p3/2 at 72.7 eV from the Fermi level in aluminium (as given by Preobrajenski et al., 2021), with HSE06 made to match r²SCAN on AlCl3 gas instead. ", "known_errors": "Our lab check was on OH, water and small molecules on oxides, half of them on TiO₂. r²SCAN missed 14 measured shifts between two lines of one element in one sample by 0.30 eV on average, or 11% of their mean size (HSE06 by 0.31 eV and PBEsol by 0.29 eV), and by 1.1 at most, and had the right sign in 14 of the 14 of 0.2 eV or more. It missed 4 distances between lines of unlike elements by 0.34 eV on average, or 0.16% (HSE06 by 0.26 eV and PBEsol by 0.53 eV), and by 0.5 at most. That met our own marks. It had no case like this one, with such a species on this sort of substrate, so these values' errors may be larger. A transition metal's own line in a compound is less sure: r²SCAN missed 6 measured shifts of Ti, Cr, Fe and Co between gases by 0.45 eV on average, or 18% (HSE06 by 0.30 eV). The scale of Ru and Al is set in a metallic crystal, and carries over to other materials less well. On such scales r²SCAN's binding energies of gases were off from measurements by -0.1 to +0.1 eV for Sn, -1.2 to -0.3 eV for Ti, -1.1 to -0.3 eV for Cr, +0.3 to +0.4 eV for Fe and +0.2 to +0.9 eV for Co (at most 0.3%), and no other element was tested. A distance between such a line and another element's has that error too, and shifts between like compounds should be surer. On the molecules by which we chose the PAW files, r²SCAN's shifts differed on average from those of all-electron PySCF, whose whole core relaxes, by 0.34 eV for Ru (5%; 3 molecules; 0.07 eV in the final-state part alone), 0.03 eV for O (2%; 8 molecules; 0.05 eV in the final-state part alone), 0.05 eV for C (1%; 10 molecules; 0.03 eV in the final-state part alone) and 0.15 eV for Al (6%; 6 molecules; 0.09 eV in the final-state part alone). In tests on a few insulators and semiconductors, a line moved by 0.03 eV on average and 0.16 at most with the holes twice as far apart, at the same coverage (21 holes, in PBEsol); by 0.03 eV on average and 0.10 at most with a thicker slab (9 holes, in PBEsol); by 0.01 eV on average and 0.08 at most with a finer k-mesh (15 holes, in PBEsol); by 0.03 eV on average and 0.13 at most with a cutoff of 600 eV and exact projectors (9 holes, in r²SCAN). Between our thin slabs of one compound, the distance of the substrate's own lines from each other varies by up to about 0.4 eV (0.7 in SrTiO₃). No shift of a surface species from a free molecule was checked against measurements, and such a one also has the error of the face's vacuum level. The lines are for this coverage, and include the field of the species in the other cells. In three PBEsol tests outside metals, a quarter of the coverage moved a line by 0.14 to 0.37 eV, or 14 to 27% of the species' change to the vacuum level. A line also depends on its structure: bonds 0.02 Å shorter moved one molecule's Hf 4f by 0.22 eV.", "substrate": {"about": "Its own lines are of a hole on one atom near the clean slab's middle, which is only 5 Å under its outermost atoms, moved by their initial-state shifts to the mean of that element's atoms there.", "binding_energy_eV": {"Al 2p3/2": {"r²SCAN": 79.2, "HSE06": 79.16, "PBEsol": 78.93}, "O 1s": {"r²SCAN": 536.03, "HSE06": 535.99, "PBEsol": 536.04}}, "standard_deviation_of_those_atoms'_levels_in_r²SCAN_eV": {"Al": 0.38, "O": 0.44}, "electronic_permittivity_in_the_slab's_middle_in_r²SCAN": 2.8, "change_of_the_vacuum_level_from_the_clean_face's_in_r²SCAN_eV": -0.45}, "lines": [{"line": "Ru 3d5/2", "atom": "Ru1", "which_is": "Ru in Ru(chd)(CO)3 (which has no bond to the surface), bonded to 7 C", "atoms_like_it_with_itself": 1, "bond_lengths_ang": {"C": "1.89 to 2.24"}, "height_over_the_clean_face's_outermost_heavy_atom_ang": 1.6, "binding_energy_eV": {"r²SCAN": 287.25, "HSE06": 287.1, "PBEsol": 286.99}, "shifts": [{"from": "free Ru(chd)(CO)3's Ru bonded to 7 C", "eV": {"r²SCAN": -0.17, "HSE06": -0.17, "PBEsol": -0.25}, "initial-state_part_in_r²SCAN_eV": 0.6, "final-state_part_in_r²SCAN_eV": -0.77}], "in_r²SCAN": {"bader_charge_without_and_with_the_hole_e": [0.73, 0.35], "species'_gain_of_bader_electrons_with_the_hole": 0.06, "correction_for_the_hole's_images_already_included_eV": 3.22}}, {"line": "O 1s", "atom": "O2", "which_is": "O in Ru(chd)(CO)3 (which has no bond to the surface), bonded to C", "atoms_like_it_with_itself": 3, "bond_lengths_ang": {"C": [1.15]}, "height_over_the_clean_face's_outermost_heavy_atom_ang": 0.2, "binding_energy_eV": {"r²SCAN": 538.93, "HSE06": 538.99, "PBEsol": 538.88}, "shifts": [{"from": "the substrate's own line", "eV": {"r²SCAN": 2.9, "HSE06": 2.99, "PBEsol": 2.83}, "initial-state_part_in_r²SCAN_eV": 3.15, "final-state_part_in_r²SCAN_eV": -0.25}, {"from": "free Ru(chd)(CO)3's O bonded to C", "eV": {"r²SCAN": -0.25, "HSE06": -0.27, "PBEsol": -0.32}, "initial-state_part_in_r²SCAN_eV": 0.58, "final-state_part_in_r²SCAN_eV": -0.83}], "in_r²SCAN": {"bader_charge_without_and_with_the_hole_e": [-1.17, -0.71], "species'_gain_of_bader_electrons_with_the_hole": 0.06, "range_of_the_like_atoms'_initial-state_shifts_from_this_one_eV": [-0.01, 0.22], "correction_for_the_hole's_images_already_included_eV": 3.16}}, {"line": "C 1s", "atom": "C3", "which_is": "C in Ru(chd)(CO)3 (which has no bond to the surface), bonded to H, 2 C and Ru", "atoms_like_it_with_itself": 2, "bond_lengths_ang": {"H": [1.09], "C": [1.43, 1.51], "Ru": [2.24]}, "height_over_the_clean_face's_outermost_heavy_atom_ang": 2.8, "binding_energy_eV": {"r²SCAN": 289.89, "HSE06": 289.91, "PBEsol": 289.98}, "shifts": [{"from": "free Ru(chd)(CO)3's C bonded to H, 2 C and Ru (the mean of 2 such atoms, at 290.13 eV in r²SCAN)", "eV": {"r²SCAN": -0.25, "HSE06": -0.23, "PBEsol": -0.32}, "initial-state_part_in_r²SCAN_eV": 0.48, "final-state_part_in_r²SCAN_eV": -0.73}], "in_r²SCAN": {"bader_charge_without_and_with_the_hole_e": [-0.09, -1.13], "species'_gain_of_bader_electrons_with_the_hole": 0.06, "correction_for_the_hole's_images_already_included_eV": 3.27}}, {"line": "C 1s", "atom": "C4", "which_is": "C in Ru(chd)(CO)3 (which has no bond to the surface), bonded to H, 2 C and Ru", "atoms_like_it_with_itself": 2, "bond_lengths_ang": {"H": [1.08], "C": [1.42, 1.43], "Ru": [2.19]}, "height_over_the_clean_face's_outermost_heavy_atom_ang": 2.9, "binding_energy_eV": {"r²SCAN": 290.68, "HSE06": 290.73, "PBEsol": 290.68}, "shifts": [{"from": "free Ru(chd)(CO)3's C bonded to H, 2 C and Ru (the mean of 2 such atoms, at 290.91 eV in r²SCAN)", "eV": {"r²SCAN": -0.23, "HSE06": -0.21, "PBEsol": -0.3}, "initial-state_part_in_r²SCAN_eV": 0.48, "final-state_part_in_r²SCAN_eV": -0.71}], "in_r²SCAN": {"bader_charge_without_and_with_the_hole_e": [-0.13, -1.21], "species'_gain_of_bader_electrons_with_the_hole": 0.06, "range_of_the_like_atoms'_initial-state_shifts_from_this_one_eV": [0.0, 0.08], "correction_for_the_hole's_images_already_included_eV": 3.28}}, {"line": "C 1s", "atom": "C5", "which_is": "C in Ru(chd)(CO)3 (which has no bond to the surface), bonded to O and Ru", "atoms_like_it_with_itself": 3, "bond_lengths_ang": {"O": [1.15], "Ru": [1.91]}, "height_over_the_clean_face's_outermost_heavy_atom_ang": 0.7, "binding_energy_eV": {"r²SCAN": 292.82, "HSE06": 293.25, "PBEsol": 292.72}, "shifts": [{"from": "free Ru(chd)(CO)3's C bonded to O and Ru", "eV": {"r²SCAN": -0.22, "HSE06": -0.22, "PBEsol": -0.32}, "initial-state_part_in_r²SCAN_eV": 0.61, "final-state_part_in_r²SCAN_eV": -0.83}], "in_r²SCAN": {"bader_charge_without_and_with_the_hole_e": [1.0, 0.44], "species'_gain_of_bader_electrons_with_the_hole": 0.07, "range_of_the_like_atoms'_initial-state_shifts_from_this_one_eV": [-0.06, 0.23], "correction_for_the_hole's_images_already_included_eV": 3.18}}, {"line": "C 1s", "atom": "C6", "which_is": "C in Ru(chd)(CO)3 (which has no bond to the surface), bonded to 2 H and 2 C", "atoms_like_it_with_itself": 2, "bond_lengths_ang": {"H": [1.09, 1.1], "C": [1.51, 1.53]}, "height_over_the_clean_face's_outermost_heavy_atom_ang": 1.8, "binding_energy_eV": {"r²SCAN": 289.96, "HSE06": 289.95, "PBEsol": 289.95}, "shifts": [{"from": "free Ru(chd)(CO)3's C bonded to 2 H and 2 C", "eV": {"r²SCAN": -0.64, "HSE06": -0.63, "PBEsol": -0.71}, "initial-state_part_in_r²SCAN_eV": 0.09, "final-state_part_in_r²SCAN_eV": -0.73}], "in_r²SCAN": {"bader_charge_without_and_with_the_hole_e": [0.05, -1.09], "species'_gain_of_bader_electrons_with_the_hole": 0.06, "correction_for_the_hole's_images_already_included_eV": 3.22}}], "agreement_of_the_functionals": {"shifts_whose_sign_they_agree_on": 7, "shifts_whose_sign_they_disagree_on": 0, "their_mean_span": "0.10 eV, or 14% of the shifts' mean size"}, "clean_face's_top_atoms'_binding_energies_in_r²SCAN_eV": ["O bonded to H and 2 Al, 1.3 Å deep: 537.32", "O bonded to H and 2 Al, 2.4 Å deep: 537.54", "O bonded to H and Al, 0.0 Å deep: 536.31", "O bonded to H and Al, 0.5 Å deep: 537.19", "O bonded to H and 3 Al, 2.9 Å deep: 537.35", "O bonded to 3 Al, 2.8 Å deep: 535.97", "O bonded to 3 Al, 2.8 Å deep: 536.76", "O bonded to 2 Al, 2.5 Å deep: 535.84"], "structure": {"about": "In Å, with z along the outward normal. The atoms with lines are numbered, and the rest of the species and the slab's nearest atoms follow.", "cell_ang": [[10.363, 0.0, 0.0], [-0.074, 10.699, 0.0], [0.0, 0.0, 26.0]], "atoms": ["Ru1 0.00 0.00 0.00", "O2 -2.52 0.94 -1.45", "C3 -1.10 -1.59 1.14", "C4 0.32 -1.76 1.27", "C5 -1.56 0.61 -0.92", "C6 -1.88 -2.49 0.21", "C -1.15 -2.65 -1.13", "C 0.18 -1.91 -1.13", "C 1.01 -1.94 0.04", "H -2.01 -3.46 0.69", "H -2.88 -2.09 0.04", "H -0.97 -3.71 -1.33", "H -1.77 -2.27 -1.95", "H 0.65 -1.83 -2.10", "H 2.09 -1.97 0.02", "H 0.85 -1.66 2.20", "H -1.62 -1.28 2.04", "C 1.40 0.83 -0.95", "O 2.30 1.25 -1.55", "C 0.01 1.29 1.42", "O 0.00 2.04 2.29", "H 2.38 -2.64 -2.02", "H -0.55 5.63 -3.03", "Al 3.14 1.24 -3.70", "H -4.34 -0.93 -1.44", "O 0.61 -2.48 -4.42", "O -4.68 -1.80 -1.63", "O -1.84 -0.66 -4.11", "O 1.55 0.30 -4.02", "O 3.16 -2.87 -2.53", "H -1.46 3.47 -1.63", "O 4.41 2.37 -2.97", "H 4.14 3.21 -2.55", "O -1.48 4.22 -2.21", "O 1.99 2.75 -4.08", "H -3.28 -1.14 -4.26", "O -0.57 5.57 -4.00", "O 4.15 -0.26 -3.54", "Al -2.23 0.95 -4.59", "O -0.99 2.17 -4.03", "O -3.95 1.09 -4.39", "Al -0.98 -1.81 -5.09", "Al 1.54 -1.05 -5.16", "H -3.63 3.90 -2.83", "Al 0.65 1.74 -4.59"]}, "run_times": ["the ground state of a slab in VASP, in PBEsol and then r²SCAN and then HSE06, with its answer to a field (132 atoms): 835 s on 16 vCPUs (Intel Xeon).", "a core hole of a slab in VASP, in PBEsol and then r²SCAN and then HSE06, 6 runs (132 atoms): 466 to 814 s each on 16 vCPUs (AMD EPYC, Intel Xeon)."]}